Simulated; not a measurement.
{"formula": "Mg5Pd2AuIn2", "space_group": "P4/mbm", "property": "plasma frequency and Fermi velocity", "method": {"name": "r²SCAN", "program": "The DFT code and BoltzTraP2 26.3.1", "known_error": "In our tests on 28 metals, its plasma frequencies missed the measured ones by 13% in the median and were mostly too high, most of all in the magnets Fe and FeSn, at 1.7 and 2.6 times the measured."}, "notes": ["BoltzTraP2 interpolated the bands from 959 irreducible k-points. The sums over the Fermi surface are at 300 K, without spin–orbit coupling. The plasma frequency is Drude's, unscreened. All electrons are taken to have one mean free path λ, which isn't calculated. Correlations that make electrons heavier are left out."], "values": {"plasma_frequency_eV": 5.93, "rms_fermi_velocity_1e5_m_per_s": 9.01, "resistivity_times_mean_free_path_1e-16_ohm_m2": 13.6, "lowest_plasma_frequency_eV": 5.9, "highest_plasma_frequency_eV": 5.99, "resistivity_times_mean_free_path_along_best_axis_1e-16_ohm_m2": 12.8, "resistivity_times_mean_free_path_along_worst_axis_1e-16_ohm_m2": 14.0}, "structure": {"cell": {"a": 11.03, "c": 3.234}, "sites": [["Mg", "2c", 0, 0.5, 0.5], ["Mg", "8j", 0.0503, 0.1983, 0.5], ["Pd", "4g", 0.3648, 0.8648, 0], ["Au", "2a", 0, 0, 0], ["In", "4g", 0.1789, 0.6789, 0]], "relaxed_in": "r²SCAN", "starting_structure": "a calculated one from the Alexandria database"}, "ground_state": {"method": "r²SCAN", "program": "dft", "energy_above_hull_meV_per_atom": 81, "magnetic_order": "none"}, "notes_on_the_results": {"notes": ["The plasma frequency is 5.90 eV in the ab plane and 5.99 along c, with a root mean square of 5.93. On their own k-mesh, these sums have 0.33 states per eV and atom at the Fermi level.", "The resistivity times λ is 14.0 × 10⁻¹⁶ Ω m² in the ab plane and 12.8 along c, with a harmonic mean of 13.6."]}, "run_times": {"this_property": ["r²SCAN single point with band energies, 10 runs (20 atoms, 108 k-points): from 15 s (bands at 33 k-points) to 93 s (bands at 320 k-points) on 16 vCPUs (Intel Xeon), summing to 9.9 min.", "BoltzTraP2, band interpolation and Boltzmann transport, 5 runs (20 atoms, 10 bands): from 11 s (33 irreducible k-points) to 18 s (159 irreducible k-points) on 4 vCPUs (AMD EPYC), summing to 69 s.", "Together these used 2.7 vCPU-hours."]}}